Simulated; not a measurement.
{"formula": "Li4CrW2SbO12", "space_group": "P1", "property": "magnetic ground state among collinear orders", "method": {"name": "r²SCAN+U (U = 1 eV on Cr and 3 eV on W)", "program": "dft", "known_error": "On oxides and halides with a U in our tests, it told rightly whether a magnet has a net moment or is an antiferromagnet in 158 of 184, missed measured ordered moments by 0.3 μB on average, and gave an order to 10 of 11 that really have none. Its competing phases and elements may have used any of our builds. Put on one zero, their energies agreed within 0.13 meV per atom in nine of ten, but about one magnetic run in fifty ended in another state."}, "notes": ["The moments are spins alone, and a site's is that within a sphere whose radius is about 0.4 of its atom's shortest bond.", "The values with spin–orbit coupling rest on a further run, with no atom moved and the spins started along c. All the others leave it out.", "In our tests on oxides, the gap in r²SCAN with a U missed measured ones by 0.5 eV on average, and was about as often too wide as too narrow."], "caution": "Some of these results are doubtful; see the notes after them.", "structure": {"cell": {"a": 5.067, "b": 5.359, "c": 7.37, "alpha": 85.74, "beta": 89.96, "gamma": 89.98}, "sites": [["Li", "1a", 0, 0, 0], ["Li", "1a", 0.0068, 0.992, 0.4687], ["Li", "1a", 0.5011, 0.6459, 0.0646], ["Li", "1a", 0.5093, 0.5285, 0.4727], ["Cr", "1a", 0.0025, 0.5789, 0.2711], ["W", "1a", 0.0094, 0.5731, 0.771], ["W", "1a", 0.5002, 0.0898, 0.2673], ["Sb", "1a", 0.5069, 0.0804, 0.7657], ["O", "1a", 0.1219, 0.5931, 0.0133], ["O", "1a", 0.1871, 0.896, 0.7067], ["O", "1a", 0.2016, 0.2686, 0.3329], ["O", "1a", 0.3133, 0.7836, 0.3271], ["O", "1a", 0.3216, 0.4026, 0.7048], ["O", "1a", 0.3767, 0.0784, 0.0183], ["O", "1a", 0.6382, 0.0912, 0.5178], ["O", "1a", 0.6821, 0.3922, 0.2177], ["O", "1a", 0.703, 0.7744, 0.8433], ["O", "1a", 0.8035, 0.8953, 0.2164], ["O", "1a", 0.8239, 0.2723, 0.8377], ["O", "1a", 0.8861, 0.5926, 0.5313]], "relaxed_in": "r²SCAN+U (U = 1 eV on Cr and 3 eV on W)", "starting_structure": "a calculated one from the Alexandria database"}, "values": {"magnetic_order": "antiferromagnetic", "kind_of_order_is_decided_in_this_method": true, "net_moment_μB_per_formula_unit": 0.0, "site_moments_μB": {"Cr": [2.37, -2.37]}, "with_spin_orbit": {"sizes_of_spin_moments_μB": {"Cr": 2.37}}, "without_it_on_the_same_k_points": {"sizes_of_spin_moments_μB": {"Cr": 2.37}}, "list_of_orders": [{"order": "the ground state's order (spins opposed in none of the Cr–Cr pairs at 5.07 Å, all at 5.36 Å and all at 7.37 Å)", "energy_meV_per_magnetic_atom": -3.8}, {"order": "spins opposed in all of the Cr–Cr pairs at 5.07 Å, all at 5.36 Å and 1/3 at 7.37 Å", "energy_meV_per_magnetic_atom": -3.5}, {"order": "spins opposed in none of the Cr–Cr pairs at 5.07 Å, all at 5.36 Å and 2/3 at 7.37 Å", "energy_meV_per_magnetic_atom": -3.4}, {"order": "spins opposed in all of the Cr–Cr pairs at 5.07 Å, none at 5.36 Å and all at 7.37 Å", "energy_meV_per_magnetic_atom": -3.3}, {"order": "parallel spins", "energy_meV_per_magnetic_atom": 0}]}, "ground_state": {"method": "r²SCAN+U", "program": "dft", "energy_above_hull_meV_per_atom": 44}, "notes_on_the_results": {"notes": ["By their coarse meshes of k-points, the list's energies can be several meV off.", "Spins are parallel out to 5.07 Å, and opposed in all of the Cr–Cr pairs at 5.36 Å and in all at 7.37 Å. The spins form alternating (011) layers, 4.5 Å apart.", "This is the lowest state found from nine collinear starts. The list's distances and energies, per Cr, are from rougher runs with fewer k-points, on the structure relaxed from parallel spins. With the full k-points, and relaxed only where that promised a gain, this state lies 3.8 meV per Cr below parallel spins. Relaxing this order promised next to no gain, so its structure is the one to which the parallel start relaxed. The list leaves out further states, from −2.9 up."]}}